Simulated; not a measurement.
{"material": "amorphous Ga₁₂Se₇₄Te₁₄", "nominal_atomic_percent": {"Ga": 12.0, "Se": 74.0, "Te": 14.0}, "how_its_cells_were_made": "A learned potential (a NEP) cooled 6 melts of about 100 atoms (starting temperature 1200 K) at 0.7 K/ps, under 0.3 GPa, and another, PET-MAD, annealed them. VASP, in r²SCAN+rVV10 without spin, then relaxed each glass's atoms and volume at 0 K. The melts were cooled under a load, which was chosen to bring six trial glasses near their measured densities. So fast a quench leaves more disorder than a real glass has, and the composition may really crystallise or unmix.", "cell": "Number 6 of 6. One cell's values scatter about the glass's.", "atoms_in_the_cell": {"Ga": 12, "Se": 74, "Te": 14}, "structure": {"method": "A learned potential's quench, last relaxed in r²SCAN+rVV10 by our DFT code.", "cubic_cell_side_angstrom": 14.528, "positions_angstrom": {"Ga": [[11.36, 3.33, 14.03], [7.85, 2.15, 13.52], [13.92, 0.94, 12.79], [12.6, 13.0, 11.53], [8.57, 9.34, 0.61], [8.01, 12.62, 13.68], [13.1, 4.13, 11.2], [10.31, 9.83, 11.93], [0.72, 4.03, 13.26], [11.79, 14.49, 8.15], [10.12, 0.72, 1.85], [11.3, 11.56, 9.02]], "Se": [[11.95, 5.23, 9.42], [12.46, 10.64, 11.04], [3.91, 1.46, 3.55], [6.92, 13.22, 11.65], [5.6, 2.24, 14.33], [1.03, 13.75, 4.18], [14.2, 0.89, 3.23], [11.85, 8.64, 1.95], [8.65, 4.96, 3.59], [11.81, 12.75, 4.56], [10.92, 7.56, 12.41], [13.28, 8.53, 14.51], [9.91, 11.06, 13.98], [4.67, 12.58, 3.63], [13.97, 11.9, 4.16], [3.92, 9.29, 4.46], [9.71, 9.95, 8.33], [1.26, 5.95, 5.48], [10.05, 0.54, 6.55], [9.9, 7.52, 1.41], [6.36, 14.08, 6.26], [10.63, 13.65, 10.18], [0.48, 9.37, 1.27], [7.33, 10.57, 2.21], [0.9, 1.92, 14.29], [0.91, 10.79, 8.83], [2.67, 12.42, 8.81], [9.22, 3.97, 8.21], [6.93, 5.74, 10.87], [12.83, 12.42, 7.46], [10.29, 6.91, 6.15], [7.15, 3.05, 7.69], [7.48, 12.18, 5.54], [10.78, 12.96, 2.4], [3.16, 3.28, 2.33], [11.8, 2.39, 1.63], [4.11, 7.31, 11.95], [0.98, 7.7, 2.96], [9.08, 4.19, 13.93], [13.3, 1.83, 8.31], [4.47, 3.11, 12.46], [12.32, 13.84, 13.79], [10.81, 5.32, 4.48], [0.13, 14.01, 11.04], [1.65, 12.92, 0.53], [4.14, 10.22, 6.63], [7.87, 2.02, 11.09], [0.89, 3.93, 10.89], [11.16, 8.91, 5.35], [7.93, 1.42, 2.55], [1.93, 8.73, 9.16], [7.3, 8.19, 13.41], [12.95, 5.1, 13.49], [9.17, 0.2, 14.08], [4.72, 14.22, 2.04], [14.36, 2.72, 4.72], [8.49, 9.95, 10.37], [4.73, 4.94, 3.12], [4.27, 1.79, 7.72], [8.06, 2.82, 4.41], [2.25, 11.05, 13.69], [3.46, 1.3, 11.39], [4.35, 8.14, 1.32], [6.2, 11.75, 0.53], [11.9, 2.11, 11.92], [5.44, 11.42, 11.22], [12.6, 2.83, 6.26], [2.71, 0.42, 6.43], [1.36, 14.34, 8.23], [3.18, 12.0, 11.68], [13.86, 6.45, 6.82], [2.02, 5.72, 14.41], [2.79, 11.0, 3.37], [4.81, 0.5, 9.63]], "Te": [[6.63, 10.33, 7.09], [13.71, 12.57, 1.07], [1.68, 7.9, 11.62], [8.04, 0.4, 8.05], [2.19, 4.05, 6.91], [5.8, 5.73, 7.06], [0.55, 5.48, 1.92], [9.09, 4.21, 10.86], [13.5, 8.9, 6.58], [12.44, 7.52, 10.33], [5.92, 6.08, 1.22], [4.98, 9.24, 13.62], [7.24, 7.27, 8.91], [3.6, 5.52, 8.74]]}}, "density": {"method": "The volume that VASP's r²SCAN+rVV10 gave after the learned potential's quench.", "known_error": "It was about 4% under the measured density in 32 chalcogenide glasses and films.", "g_per_cm3": 4.58}, "thermal_conductivity": {"method": "Calculated by the harmonic theory of Allen and Feldman, in r²SCAN+rVV10 without spin, by our plane-wave PAW DFT code. That relaxed the cell's atoms again at its volume, to 0.003 eV/Å, and found its force constants by perturbation theory, at 420 eV and Γ. They were interpolated to 4×4×4 wavevectors. The long-ranged forces of the Born charges are left out in this cell, where the filled and empty levels at that k-point, which may be a defect's, lie within 0.5 eV, and the levels there are smeared by 0.05 eV. A mode's diffusivity sums its couplings to the others by the heat flux, and we gave that sum's delta function a Gaussian's standard deviation of 0.34 meV, which is four spacings of the lower half of the modes. The modes have Bose–Einstein statistics, and the structure is frozen at every temperature. Anharmonicity, the long free paths of sound waves, any electrons' heat and a film's interfaces are left out.", "known_error": "It usually reads low, and it failed its check on changes. For about 35 chalcogenide glasses and films at room temperature, it gave a median of about 0.75 of the measured value, and 0.6 to 1.15 for eight in ten. Most bulk selenides read about 0.7, as did Ge₂Sb₂Te₅, the best-measured film, while one laboratory's films and two Te-rich glasses mostly read high. It followed the changes among bulk Ge–Ga–Se glasses, but among like tellurides it did worse than assuming none. Other temperatures are unchecked, and many such glasses soften or crystallise below 600 K.", "at_300_k_w_per_m_k": 0.139, "along_x_y_and_z_at_300_k_w_per_m_k": [0.14, 0.153, 0.124], "by_temperature_w_per_m_k": {"100 K": 0.129, "150 K": 0.135, "200 K": 0.137, "250 K": 0.138, "300 K": 0.139, "400 K": 0.14, "500 K": 0.14, "600 K": 0.14}}, "run_times": ["r²SCAN+rVV10 relaxation, perturbation theory and Allen–Feldman sums in our DFT code (100 atoms): 3,950 s on 16 vCPUs (AMD EPYC)."]}